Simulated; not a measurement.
{"formula": "TlAgNpCl6", "space_group": "P-31c", "property": "Bader charges", "method": {"name": "r²SCAN+U (U = 1 eV on Np), with Bader's analysis of the density", "program": "our DFT code", "known_error": "In our tests on over 100 crystals, our DFT code's and VASP's mean charges of an element differed by 0.01 e in the median, and by about 0.3 e at most, in perchlorates, where our DFT code's match a calculation with all the electrons."}, "notes": ["A Bader charge is not an oxidation state: in a salt it's usually smaller, and in an alloy it also counts how the atoms share the space.", "Our own script averages the atoms' charges, and gives any maximum of the density on a bond between two like atoms of a non-metal or metalloid to those atoms.", "The values leave out spin–orbit coupling.", "The remaining notes are on the crystal's structure and ground state.", "The ground state's moments on neptunium are the spins alone, without the orbital moments that spin–orbit coupling brings. The real moments on neptunium, and their order, may be quite different, or they may vanish.", "r²SCAN+U can choose the wrong magnetic order, or give one to a crystal that really has none."], "caution": "The crystal's structure or ground state is in some doubt; see the notes after the results.", "structure": {"cell": {"a": 6.888, "c": 14.214}, "sites": [["Tl", "2b", 0, 0, 0], ["Ag", "2c", "1/3", "2/3", 0.25], ["Np", "2d", "2/3", "1/3", 0.25], ["Cl", "12i", 0.015, 0.3662, 0.6423]], "relaxed_in": "r²SCAN+U (U = 1 eV on Np)", "starting_structure": "a calculated one from the Alexandria database"}, "values": {"mean_charges_e": {"Tl": 0.81, "Ag": 0.64, "Np": 2.36, "Cl": -0.64}, "mean_basin_volumes_Å3": {"Tl": 33.8, "Ag": 19.7, "Np": 18.4, "Cl": 33.4}}, "ground_state": {"method": "r²SCAN+U", "program": "our DFT code", "energy_above_hull_meV_per_atom": 10, "magnetic_order": "ferromagnetic", "kind_of_order_is_decided_in_this_method": false}, "notes_on_the_results": {"notes": ["The basins leave out 7% of the cell, where the density is under 0.001 electrons per bohr³.", "The remaining notes are on the crystal's structure and ground state.", "The magnetic order is undecided, since the lowest states are too close to rank with confidence."]}, "run_times": {"this_property": ["Our DFT code, r²SCAN+U single point with Bader charges (18 atoms, 75 k-points, spin-polarised): 41 s on 16 vCPUs (Intel Xeon)."]}}